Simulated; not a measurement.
{"formula": "K2Au2P2Se6", "space_group": "C2/m", "property": "Mössbauer parameters", "of": {"nucleus": "197Au"}, "method": {"name": "r²SCAN+rVV10", "program": "dft", "known_error": "Those of linear gold(I) were 11 to 38% too small, and those of square-planar gold(III) up to 1.9 mm/s off, most of all where the measured one is near zero."}, "notes": ["Spin–orbit coupling is left out, which can move the gradients at and beside Au. In our tests it moved some heavy elements' by next to nothing, and Bi's in Bi₂Se₃ by over half.", "The remaining notes are on the crystal's structure and ground state.", "The gap in r²SCAN+rVV10 is typically 20 to 30% too narrow, by our tests."], "values": {"sites": {"Au": {"isomer_shift_mm_per_s": null, "quadrupole_splitting_mm_per_s": -4.95, "Vzz_1e21_V_per_m2": -46.6, "asymmetry": 0.11, "Vzz_axis": "towards a neighbouring Se"}}}, "structure": {"cell": {"a": 12.111, "b": 7.197, "c": 8.119, "beta": 115.47}, "sites": [["K", "4i", 0.2, 0, 0.7439], ["Au", "4g", 0, 0.2392, 0], ["P", "4i", 0.4767, 0, 0.3498], ["Se", "4i", 0.2822, 0, 0.1941], ["Se", "8j", 0.0759, 0.2463, 0.3283]], "relaxed_in": "r²SCAN+rVV10", "starting_structure": "a calculated one from the Materials Project"}, "ground_state": {"method": "r²SCAN+rVV10", "program": "dft", "energy_above_hull_meV_per_atom": 0, "magnetic_order": "none"}, "notes_on_the_results": {"notes": ["The parameters are for atoms at rest. Velocities are for the γ ray of 77.3 keV. The splitting has the sign of eQVzz, for the ground level's tabulated quadrupole moment Q of +547 mb (Stone, IAEA, INDC(NDS)-0833, 2021).", "At Au the isomer shift comes out as +2.23 mm/s.", "By Löwdin's projections in the DFT code, Au's d orbitals hold 9.72 electrons, and dxy + dx²−y² − (dxz + dyz)/2 − dz² is +0.22, with z along the axis of Vzz. These counts move charge from anions to cations, so they compare only between sites with like neighbours, and to about 0.03 electron. A positive imbalance makes Vzz more positive, but uneven p orbitals, which aren't counted, often outweigh it.", "The isomer shift is against a source in Pt, from the density at the nucleus by a straight line that is fitted to the measured shifts of 12 sites. It misses those by nearly a fifth of their range, so the shift isn't given as a value."]}, "run_times": {"this_property": ["r²SCAN+rVV10 single point with electric field gradients (12 atoms, 135 k-points): 34 s on 4 vCPUs (Intel Xeon).", "r²SCAN+rVV10 single point (12 atoms, 135 k-points): 16 s on 16 vCPUs (AMD EPYC).", "Together these used 6.5 vCPU-minutes."]}}